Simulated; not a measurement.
{"formula": "VRu2Ir", "space_group": "P1", "property": "orbital make-up of the electronic states", "method": {"name": "r²SCAN, with Löwdin's projections of the states", "program": "our DFT code", "known_error": "In our tests on 61 crystals, our DFT code and VASP agreed within 0.05 eV on a centre and 1 point on a share nine times in ten, but another choice of orbitals often changes a share by 10 to 60% of itself, and typically moves a centre by 0.1 eV, or by 0.3 for an early metal's d and 0.7 for a metal's p."}, "notes": ["Our DFT code projects the states on free atoms' orbitals, made orthogonal by Löwdin's method, and our own script averages over energy, so counts and shares are approximate.", "A shell's centre is the mean energy of the middle 80% of its filled states, over all its element's atoms, and its marks are the means around their 10% and 90% points. Its count includes its share of the bonds, so a formally empty shell has one too.", "Energies are from the Fermi level, and states are counted down to −12 eV, or −17 for V 3d. A shell may have gaps between its marks, so its centre is a mean and needn't be a level. Weight in a distant band can pull a mark far out, and the centre too.", "Densities of states are of both spins, and are converged to about 5%, except beside narrow peaks and in dips. Those at the Fermi level are averaged over about 0.1 eV, so beside a steep edge they take in its tail.", "The rest of the states lies in shells that aren't named, such as most elements' outer s, or in no orbital, as between the atoms. Most metals' empty p shells aren't projected on, so their neighbours' counts and shares take in part of that weight.", "These states are calculated without spin–orbit coupling, which would split Ir 5d."], "values": {"filled_shells": {"V 3d": {"electrons_per_atom": 3.8, "centre_eV": -2.12, "lower_mark_eV": -5.1, "upper_mark_eV": -0.4}, "Ru 4d": {"electrons_per_atom": 7.2, "centre_eV": -2.99, "lower_mark_eV": -5.6, "upper_mark_eV": -0.8}, "Ir 5d": {"electrons_per_atom": 7.8, "centre_eV": -3.86, "lower_mark_eV": -6.0, "upper_mark_eV": -1.2}}, "states_at_the_fermi_level_per_eV_per_atom": 0.73, "mean_states_per_eV_per_atom_in_ranges_from_the_fermi_level": {"−1.5 to 0 eV": 1.08, "−0.3 to 0 eV": 0.94, "0 to 0.3 eV": 0.62, "0 to 1.5 eV": 0.91}, "shares_at_the_fermi_level_percent": {"Ru 4d": 46, "V 3d": 29, "Ir 5d": 15, "the rest": 11}, "states_at_the_fermi_level_per_eV_per_atom_of_its_element": {"V 3d": 0.84, "Ru 4d": 0.67, "Ir 5d": 0.43}}, "structure": {"cell": {"a": 4.647, "b": 5.075, "c": 5.089, "alpha": 64.71, "beta": 89.89, "gamma": 89.85}, "sites": [["V", "1a", 0, 0, 0], ["V", "1a", 0.3463, 0.2647, 0.2656], ["Ru", "1a", 0.0117, 0.5094, 0.5032], ["Ru", "1a", 0.4985, 0.7584, 0.2608], ["Ru", "1a", 0.8539, 0.0089, 0.5052], ["Ru", "1a", 0.8545, 0.5055, 0.008], ["Ir", "1a", 0.3413, 0.7587, 0.7602], ["Ir", "1a", 0.4987, 0.2569, 0.7635]], "relaxed_in": "r²SCAN", "starting_structure": "a calculated one from the Alexandria database"}, "ground_state": {"method": "r²SCAN", "program": "our DFT code", "energy_above_hull_meV_per_atom": 31, "magnetic_order": "none"}, "notes_on_the_results": {"notes": ["Within 1.5 eV of the Fermi level the density of states, per eV and atom and averaged over about 0.1 eV, is highest (1.37) at −1.40 eV. Within 1.5 eV of the Fermi level it is lowest (0.60) at +0.15 eV.", "The remaining notes are on the crystal's structure and ground state.", "Another structure of this formula, one from OQMD in space group P1 too but with its atoms arranged differently, lies 25 meV per atom below the crystal."]}, "run_times": {"this_property": ["Our DFT code, r²SCAN single point with density of states (8 atoms, 8×8×8 k-mesh, 14×14×14 k-mesh for the density of states): 2.6 min on 16 vCPUs (Intel Xeon)."]}}